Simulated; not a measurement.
{"formula": "C38H20N4O2", "space_group": "P-1", "property": "relaxed structure and formation energy", "method": {"name": "r²SCAN+rVV10", "program": "dft", "known_error": "On molecular and organic crystals with hydrogen in our tests, none with a Hubbard U, it put 14 formation energies 0.1 eV per atom below their measured enthalpies, and made volumes 5% too small, on average. Its competing phases and elements may have used any of our builds. Put on one zero, their energies agreed within 0.13 meV per atom in nine of ten, but about one magnetic run in fifty ended in another state."}, "notes": ["The hull is built from a list of measured and predicted phases of these elements, in the same method. Most of those were relaxed by a learned potential and then loosely by DFT, which in a few left the potential's cell as it was.", "The formation energy leaves out zero-point energy, which matters with so much hydrogen.", "The cohesive energy is relative to free atoms, and not to free molecules.", "An organic compound can lie far above the hull and still keep, since its bonds change only over high barriers.", "The groups are judged by their atoms' distances, and leave out bonds to metals.", "A label such as C1 counts that element's sites, in the structure's order.", "The formation energy is relative to graphite, H₂ molecules, O₂ molecules and N₂ molecules.", "Our list of phases has no other structure of this formula, so none was compared."], "caution": "Some of these results are doubtful; see the notes after them.", "structure": {"cell": {"a": 7.051, "b": 9.464, "c": 10.428, "alpha": 111.11, "beta": 104.93, "gamma": 91.24}, "sites": [["C", "2i", 0.0165, 0.0859, 0.3029], ["C", "2i", 0.0425, 0.3476, 0.4726], ["C", "2i", 0.0648, 0.6116, 0.6415], ["C", "2i", 0.0843, 0.195, 0.445], ["C", "2i", 0.0864, 0.8742, 0.8071], ["C", "2i", 0.1077, 0.4594, 0.6141], ["C", "2i", 0.1298, 0.723, 0.7827], ["C", "2i", 0.1926, 0.1582, 0.5615], ["C", "2i", 0.2136, 0.4187, 0.7284], ["C", "2i", 0.234, 0.6792, 0.8953], ["C", "2i", 0.2378, 0.7016, 0.2757], ["C", "2i", 0.2544, 0.2657, 0.6982], ["C", "2i", 0.2632, 0.2694, 0.0985], ["C", "2i", 0.2724, 0.5316, 0.8691], ["C", "2i", 0.3796, 0.2618, 0.2277], ["C", "2i", 0.3927, 0.5348, 0.3831], ["C", "2i", 0.4305, 0.1143, 0.2143], ["C", "2i", 0.4394, 0.3806, 0.3621], ["C", "2i", 0.452, 0.6477, 0.5165], ["H", "2i", 0.046, 0.9688, 0.2809], ["H", "2i", 0.137, 0.9595, 0.9152], ["H", "2i", 0.1406, 0.686, 0.1708], ["H", "2i", 0.1577, 0.7436, 0.356], ["H", "2i", 0.2249, 0.0417, 0.5409], ["H", "2i", 0.282, 0.7651, 1.0033], ["H", "2i", 0.3333, 0.2339, 0.7855], ["H", "2i", 0.3463, 0.4982, 0.9566], ["H", "2i", 0.3704, 0.7804, 0.3027], ["H", "2i", 0.4185, 0.7625, 0.5316], ["O", "2i", 0.2907, 0.5531, 0.265], ["N", "2i", 0.1646, 0.2601, 0.9873], ["N", "2i", 0.4735, 0.9943, 0.2056]], "relaxed_in": "r²SCAN+rVV10", "before_relaxation": {"source": "a measured one from the Crystallography Open Database", "space_group": "P-1", "cell": {"a": 7.153, "b": 9.578, "c": 10.602, "alpha": 111.17, "beta": 105.86, "gamma": 90.91}, "sites": [["C", "2i", 0.0098, 0.0905, 0.3023], ["C", "2i", 0.0402, 0.3481, 0.4716], ["C", "2i", 0.0667, 0.6104, 0.6411], ["C", "2i", 0.0798, 0.1971, 0.4436], ["C", "2i", 0.0915, 0.8694, 0.8054], ["C", "2i", 0.1078, 0.4582, 0.6129], ["C", "2i", 0.1333, 0.7194, 0.7812], ["C", "2i", 0.1868, 0.1601, 0.5593], ["C", "2i", 0.212, 0.4166, 0.7247], ["C", "2i", 0.2365, 0.6738, 0.8914], ["C", "2i", 0.2377, 0.6962, 0.2721], ["C", "2i", 0.25, 0.2647, 0.694], ["C", "2i", 0.2635, 0.2687, 0.1018], ["C", "2i", 0.273, 0.528, 0.8647], ["C", "2i", 0.3786, 0.2629, 0.2337], ["C", "2i", 0.3927, 0.5336, 0.3833], ["C", "2i", 0.427, 0.1143, 0.2214], ["C", "2i", 0.4385, 0.3804, 0.3642], ["C", "2i", 0.4521, 0.6449, 0.513], ["H", "2i", 0.0337, 0.9908, 0.2827], ["H", "2i", 0.1344, 0.9421, 0.897], ["H", "2i", 0.1569, 0.6894, 0.1809], ["H", "2i", 0.1668, 0.7323, 0.3401], ["H", "2i", 0.2143, 0.0615, 0.5422], ["H", "2i", 0.2803, 0.7447, 0.9839], ["H", "2i", 0.319, 0.2363, 0.7671], ["H", "2i", 0.339, 0.5011, 0.9395], ["H", "2i", 0.3544, 0.765, 0.3009], ["H", "2i", 0.4209, 0.7414, 0.5229], ["O", "2i", 0.2902, 0.5489, 0.2639], ["N", "2i", 0.1696, 0.2576, 0.9906], ["N", "2i", 0.4646, 0.9957, 0.2124]]}}, "values": {"formation_energy_eV_per_atom": 0.037, "energy_above_hull_meV_per_atom": 250, "cohesive_energy_eV_per_atom": 5.66, "band_gap_eV": 0.91, "gap_is_direct": false, "least_direct_gap_eV": 0.93, "density_g_per_cm3": 1.51, "volume_Å3_per_atom": 9.72, "magnetic_order": "none", "covalent_groups_of_non_metals_per_formula_unit": {"C24H12": 1, "C14H8N4O2": 1}, "dimensions_of_bonding": 0, "is_polar": false, "nearest_neighbours_Å": {"C–H": 1.08, "C–N": 1.16, "C–O": 1.33, "C–C": 1.37}, "neighbours": {"C1, C5, C8, C10, C12, C14 and C19": "1 H at 1.08 to 1.09 Å and 2 C at 1.37 to 1.42 Å (C–C–C 121 to 122°)", "C2, C3, C4, C6, C7, C9, C15 and C18": "3 C at 1.40 to 1.45 Å", "C11": "3 H at 1.09 Å and 1 O at 1.43 Å", "C13 and C17": "1 N at 1.16 Å and 1 C at 1.41 to 1.42 Å (N–C–C 173 to 179°)", "C16": "1 O at 1.33 Å and 2 C at 1.37 and 1.45 Å", "H1, H2, H3, H4, H5, H6, H7, H8, H9 and H10": "1 C at 1.08 to 1.09 Å", "O": "2 C at 1.33 and 1.43 Å (119° apart)", "N1 and N2": "1 C at 1.16 Å"}, "lowest_mixture_of_other_formulas": [{"formula": "C", "share_of_atoms": 0.578}, {"formula": "NH3·H2O", "space_group": "Pbca", "share_of_atoms": 0.219, "formation_energy_eV_per_atom": -0.675}, {"formula": "NH3", "space_group": "P2_13", "share_of_atoms": 0.125, "formation_energy_eV_per_atom": -0.365, "structure_is_from": "the Materials Project"}, {"formula": "CH4", "space_group": "I-43m", "share_of_atoms": 0.078, "formation_energy_eV_per_atom": -0.258, "structure_is_from": "the Materials Project"}], "energy_above_that_mixture_meV_per_atom": 250}, "measured": ["Measured at 100 K: a = 7.153 Å, b = 9.578 Å, c = 10.602 Å, α = 111.17°, β = 105.86° and γ = 90.91° (Yoshida et al., Crystal Growth & Design, 2015; COD 4512705). The relaxed volume is 3.7% smaller. In the measured cell, the relaxed fractional coordinates put every atom but H within 0.11 Å of its measured place, and every H within 0.23 Å. A measured place of H is often rough, above all where it was found with X-rays, which hardly see H and put it too near the atom that it is bonded to."], "notes_on_the_results": {"notes": ["DFT reaches this structure both by itself and after a learned potential has taken the relaxation's first steps. No distortion of lower symmetry was looked for, except any that an order of spins or orbitals brings, so the crystal may be unstable against one.", "The strongest bonds, judged by their lengths, form separate C₂₄H₁₂ and C₁₄H₈O₂N₄ groups, and the shortest contact between those is H–H at 2.12 Å. That joins two of one kind of part, and not parts of different kinds. Between atoms other than H it is C–N at 3.25 Å.", "No moments survive from a start with parallel spins.", "The band gap is indirect, from the zone-boundary point k = (0.5, 0.5, −0.5) to the zone-boundary point k = (0, 0.5, −0.5). The least direct gap lies at the zone-boundary point k = (0, 0.5, −0.5). Here k is in the reciprocal axes of the conventional cell.", "In our tests on crystals of molecules, so narrow a gap in r²SCAN+rVV10 was typically 25 to 40% narrower than HSE06's, which may itself be too narrow."]}, "run_times": {"relaxation_and_ground_state": ["The learned potential PET-MAD, first guess at the structure, which DFT may not use (64 atoms): 32 s on 4 vCPUs (Intel Xeon).", "r²SCAN+rVV10 single point, 2 runs (64 atoms, spin-polarised): 16 s (18 k-points) and 17 s (16 k-points) on 16 vCPUs (AMD EPYC).", "r²SCAN+rVV10 relaxation, 5 runs (64 atoms): from 8 s (16 k-points, 2 steps) to 50 s (36 k-points, 13 steps) on 16 vCPUs, summing to 2.5 min.", "r²SCAN+rVV10 single point with band energies, 2 runs (64 atoms, 45 k-points): 20 s (bands at 54 k-points) and 42 s (bands at 150 k-points) on 16 vCPUs.", "Together these used 68 vCPU-minutes."]}}